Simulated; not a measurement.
{"formula": "Ba2NiWO6", "space_group": "Fm-3m", "property": "relaxed structure and ground state", "method": {"name": "r²SCAN0", "program": "dft", "in_general": "The crystal is relaxed with density functional theory in a plane-wave PAW code, using r²SCAN0, a hybrid of r²SCAN with a quarter of exact exchange, with spin. DFT starts from a learned potential's guess (PET-MAD or PET-OMat) where that lies near the starting structure, and from the starting structure too where the guess goes far. A few collinear magnetic orders are tried wherever a moment survives, and the relaxation keeps the starting symmetry unless such an order lowers it. All this is at 0 K, for perfectly ordered crystals, without zero-point energy, spin–orbit coupling, a Hubbard U or long-range dispersion forces. Here r²SCAN relaxes each crystal first and searches its magnetic orders. r²SCAN0 then relaxes it again on a coarser k-mesh, and its energy is corrected to the usual mesh by the change that r²SCAN shows between the two. In HSE06, where we tested it, that leaves an error of about 2 meV per atom in an insulator, and up to 20 in a metal. Where both functionals give a crystal no moments and a gap of over 0.15 eV, and r²SCAN shows that the coarser mesh displaces its structure, that is corrected in the same way.", "caveats": ["Elemental Ni's magnetic order and energy are in doubt, since its d orbitals have several states. In our tests in HSE06, a ferromagnet of lower symmetry lay 0.05 eV per atom below the cubic one that was compared."]}, "notes": ["Elemental Ni's magnetic order and energy are in doubt, since its d orbitals have several states. In our tests in HSE06, a ferromagnet of lower symmetry lay 0.05 eV per atom below the cubic one that was compared."], "structure": {"cell": {"a": 8.04}, "sites": [["Ba", "8c", 0.25, 0.25, 0.25], ["Ni", "4a", 0, 0, 0], ["W", "4b", 0.5, 0.5, 0.5], ["O", "24e", 0.2621, 0, 0]], "relaxed_in": "r²SCAN0", "starting_structure": "a measured one from the Crystallography Open Database", "before_relaxation": {"space_group": "Fm-3m", "cell": {"a": 8.064}, "sites": [["Ba", "8c", 0.25, 0.25, 0.25], ["Ni", "4a", 0, 0, 0], ["W", "4b", 0.5, 0.5, 0.5], ["O", "24e", 0.253, 0, 0]]}}, "values": {"volume_Å3_per_atom": 12.99, "density_g_per_cm3": 7.84, "formation_energy_eV_per_atom": -2.747, "band_gap_eV": 5.72, "least_direct_gap_eV": 5.79, "magnetic_order": "antiferromagnetic", "net_spin_moment_μB_per_formula_unit": 0.0, "largest_atomic_spin_moment_μB": 1.78}, "measured": ["Measured at an unlisted temperature: a = 8.064 Å (Nomura and Kawakubo, Journal of the Physical Society of Japan 17, 1771, 1962; COD 1541639). The relaxed volume is 0.9% smaller. In the measured cell, the relaxed fractional coordinates put every atom within 0.08 Å of its measured place. One W atom's 6 nearest O in the measured crystal lie at a mean of 1.99 Å, and in the relaxed one the same atoms lie at a mean of 1.91 Å. One Ni atom's 6 nearest O in the measured crystal lie at a mean of 2.04 Å, and in the relaxed one the same atoms lie at a mean of 2.11 Å. Either the calculation or the measurement may be at fault, since published coordinates are often much less sure than the cell."], "notes_on_the_results": {"notes": ["Relaxed Ba₂NiWO₆: space group Fm-3m, 10 atoms in the primitive cell, 12.99 Å³ per atom, 7.84 g/cm³", "Neighbours: Ba has 12 O at 2.84 Å [BaO₁₂ cuboctahedron]. Ni has 6 O at 2.11 Å [NiO₆ octahedron]. W has 6 O at 1.91 Å [WO₆ octahedron]. O has 1 W at 1.91 Å, 1 Ni at 2.11 Å (W–O–Ni 180°) and 4 Ba at 2.84 Å. The shortest Ba–Ni distance is 3.48 Å and Ba–W 3.48 Å.", "Formation energy: −2.747 eV per atom, from bcc Ba (space group Im-3m), fcc Ni (space group Fm-3m, antiferromagnetic in the lowest state that our search found in r²SCAN0, unlike the real metal), bcc W (space group Im-3m) and O₂ molecules.", "Magnetism: antiferromagnetic, with no net moment. Spins are opposed in half of the Ni–Ni pairs at 5.68 Å and in all at 8.04 Å. The spins form alternating (111) layers, 4.6 Å apart. The moments within atomic spheres, whose radii are about 0.4 of each atom's shortest bond and so grow with it, are Ni ±1.78 μB. r²SCAN searched the magnetic orders from four collinear starts, and its best with opposed spins was then relaxed in r²SCAN0, as were parallel spins. In r²SCAN0 it lies 15.3 meV per Ni below them. The hybrid's coarser k-mesh shifts r²SCAN's own difference between the two by 24 meV per Ni, and may shift the hybrid's by much of that. So that difference isn't given as the energy between orders. In r²SCAN itself, the best order with opposed spins lies 21 meV per Ni below parallel spins.", "r²SCAN had relaxed the crystal to 13.14 Å³ per atom.", "Band gap (r²SCAN0): 5.72 eV, indirect. The least direct gap is 5.79 eV. That is in the zone of the magnetic cell, which is twice as large as the crystal's primitive cell and folds its bands. On this structure r²SCAN's gap is 3.04 eV, and its least direct gap is 3.07 eV."]}, "run_times": {"this_calculation": ["r²SCAN single point, 10 runs: from 4 s (10 atoms, 4×4×4 k-mesh, light settings) to 19 s (10 atoms, 8×8×8 k-mesh, spin-polarised) on 4 vCPUs, summing to 94 s.", "r²SCAN single point, 2 runs (20 atoms, spin-polarised): 11 s (196 k-points) and 21 s (256 k-points) on 16 vCPUs (AMD EPYC).", "r²SCAN relaxation (10 atoms, 4×4×4 k-mesh, spin-polarised, 5 steps): 16 s on 4 vCPUs (Intel Xeon).", "r²SCAN0 single point, 2 runs (spin-polarised): 9 s (10 atoms, 32 k-points) and 23 s (20 atoms, 16 k-points) on 16 vCPUs (AMD EPYC).", "PBEsol+U single point, 2 runs (spin-polarised): 7 s (10 atoms, 3×3×3 k-mesh) and 10 s (20 atoms, 16 k-points) on 4 vCPUs (Intel Xeon).", "r²SCAN0 single point, 2 runs (spin-polarised): 21 s (10 atoms, 32 k-points) and 45 s (20 atoms, 16 k-points) on 16 vCPUs (AMD EPYC).", "r²SCAN0 relaxation, 2 runs (spin-polarised, 5 steps): 28 s (10 atoms, 32 k-points) and 57 s (20 atoms, 16 k-points) on 16 vCPUs (AMD EPYC).", "r²SCAN single point with band energies, 3 runs (20 atoms, 196 k-points, spin-polarised): from 8 s (bands at 11 k-points) to 23 s (bands at 48 k-points) on 16 vCPUs (AMD EPYC), summing to 51 s.", "r²SCAN0 single point with band energies (20 atoms, 25 k-points, bands at 4 k-points, spin-polarised): 69 s on 16 vCPUs (AMD EPYC).", "Together these used 98 vCPU-minutes."]}}